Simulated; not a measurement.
{"formula": "Mg6TiO8", "space_group": "Fm-3m", "property": "effective masses", "method": {"name": "r²SCAN without spin–orbit coupling or phonons, as the bare bands' conductivity masses, averaged over each edge's carriers at 300 K", "program": "The DFT code and BoltzTraP2 26.3.1", "known_error": "We have no test on bands as narrow as its electrons', whose masses depend strongly on the functional, and whose real carriers often hop as small polarons, while in our tests the holes' masses of nine semiconductors were 13% off HSE06's."}, "notes": ["The distance to the next band is the least at one k-point, among the states within 0.1 eV of the edge.", "Coordinates of k are in the reciprocal axes of the conventional cell.", "The remaining notes are on the crystal's structure and ground state.", "In a wide-gap oxide of Ti, V, Nb, Ta, Mo or W, the gap in r²SCAN is typically 0 to 15% below the measured edge of absorption, by our tests."], "values": {"electron_mass_mₑ": 4.3, "electron_density_of_states_mass_mₑ": 13, "effective_density_of_conduction_states_at_300_K_per_cm3": 1.1e+21, "conduction_bottom_at": "X", "distance_to_the_next_conduction_band_eV": 0.0, "hole_mass_mₑ": 2.9, "hole_density_of_states_mass_mₑ": 13, "effective_density_of_valence_states_at_300_K_per_cm3": 1.1e+21, "valence_top_at": "near k = (0.24, 0.24, 0.05)", "distance_to_the_next_valence_band_eV": 0.0}, "structure": {"cell": {"a": 8.427}, "sites": [["Mg", "24d", 0, 0.25, 0.25], ["Ti", "4a", 0, 0, 0], ["O", "8c", 0.25, 0.25, 0.25], ["O", "24e", 0.2319, 0, 0]], "relaxed_in": "r²SCAN", "starting_structure": "a calculated one, made by putting other elements into a structure from the Materials Project or the Crystallography Open Database and relaxing it with the learned potential PET-OMat"}, "ground_state": {"method": "r²SCAN", "program": "dft", "energy_above_hull_meV_per_atom": 32, "magnetic_order": "none"}, "run_times": {"this_property": ["r²SCAN single point with band energies, 3 runs (15 atoms, 4×4×4 k-mesh): from 4 s (bands at 2 k-points) to 6 s (bands at 20 k-points) on 4 vCPUs, summing to 15 s.", "r²SCAN single point with band energies, 4 runs (15 atoms, 4×4×4 k-mesh): from 5 s (bands at 120 k-points) to 11 s (bands at 320 k-points) on 16 vCPUs (AMD EPYC), summing to 35 s.", "BoltzTraP2, band interpolation and Boltzmann transport (15 atoms, 6 bands, 333 irreducible k-points): 16 s on 4 vCPUs (AMD EPYC).", "Together these used 11 vCPU-minutes."]}}